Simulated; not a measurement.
{"formula": "CdZnS2", "space_group": "Pmc2_1", "property": "Bader charges", "method": {"name": "r²SCAN, with Bader's analysis of the density", "program": "our DFT code", "known_error": "In our tests on over 100 crystals, our DFT code's and VASP's mean charges of an element differed by 0.01 e in the median, and by about 0.3 e at most, in perchlorates, where our DFT code's match a calculation with all the electrons."}, "notes": ["A Bader charge is not an oxidation state: in a salt it's usually smaller, and in an alloy it also counts how the atoms share the space.", "Our own script averages the atoms' charges, and gives any maximum of the density on a bond between two like atoms of a non-metal or metalloid to those atoms.", "The remaining notes are on the crystal's structure and ground state.", "The gap in r²SCAN is typically 20 to 30% too narrow, by our tests."], "structure": {"cell": {"a": 3.951, "b": 6.937, "c": 6.517}, "sites": [["Cd", "2a", 0, 0.1717, 0], ["Zn", "2b", 0.5, 0.3381, 0.4962], ["S", "2a", 0, 0.1804, 0.3904], ["S", "2b", 0.5, 0.3532, 0.8548]], "relaxed_in": "r²SCAN", "starting_structure": "a calculated one from the Alexandria database"}, "values": {"mean_charges_e": {"Cd": 0.94, "Zn": 0.97, "S": -0.96}, "mean_basin_volumes_Å3": {"Cd": 20.1, "Zn": 13.4, "S": 27.9}}, "ground_state": {"method": "r²SCAN", "program": "our DFT code", "energy_above_hull_meV_per_atom": 13, "magnetic_order": "none"}, "run_times": {"this_property": ["Our DFT code, r²SCAN single point with Bader charges (8 atoms, 224 k-points): 12 s on 4 vCPUs (AMD EPYC)."]}}